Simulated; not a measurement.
{"formula": "SrZn2(AsO4)2", "space_group": "P2_1/c", "property": "refractive index and optical absorption", "method": {"name": "r²SCAN by independent particles, moved to HSE06's gap, without excitons, local fields, phonons or spin–orbit coupling", "program": "dft", "known_error": "In our tests on 54 crystals with direct gaps over 1.2 eV, it missed the refractive index measured below the gap by 3% on average, while Abbe numbers were about a quarter too high, and absorption near the edge was often only half the measured."}, "notes": ["The remaining notes are on the crystal's structure and ground state.", "The gap in r²SCAN is typically 20 to 30% too narrow, by our tests."], "values": {"refractive_index_at_long_wavelengths": 1.67, "electronic_permittivity": 2.8, "refractive_index_at_589_nm": 1.69, "birefringence_at_long_wavelengths": 0.009, "birefringence_at_589_nm": 0.01, "abbe_number": 50, "onset_of_direct_absorption_at_1_per_μm_eV": 5.45, "onset_above_band_gap_eV": 0.37, "onset_of_direct_absorption_at_10_per_μm_eV": 6.0, "direct_absorption_at_589_nm_per_μm": 0, "efficiency_of_an_ideal_solar_cell_0.5_μm_thick_by_direct_absorption_percent": 0.0}, "structure": {"cell": {"a": 8.597, "b": 9.753, "c": 9.278, "beta": 92.06}, "sites": [["Sr", "4e", 0.2487, 0.0834, 0.1149], ["Zn", "4e", 0.0769, 0.6851, 0.0485], ["Zn", "4e", 0.4276, 0.0735, 0.7217], ["As", "4e", 0.0595, 0.0827, 0.7512], ["As", "4e", 0.4503, 0.7033, 0.062], ["O", "4e", 0.0195, 0.0647, 0.312], ["O", "4e", 0.0607, 0.6255, 0.6151], ["O", "4e", 0.0693, 0.2002, 0.6189], ["O", "4e", 0.2382, 0.0664, 0.8324], ["O", "4e", 0.2832, 0.6322, 0.0002], ["O", "4e", 0.4164, 0.2056, 0.5677], ["O", "4e", 0.4283, 0.6331, 0.6186], ["O", "4e", 0.4746, 0.1037, 0.3025]], "relaxed_in": "r²SCAN", "starting_structure": "a measured one from the Crystallography Open Database"}, "ground_state": {"method": "r²SCAN", "program": "dft", "energy_above_hull_meV_per_atom": 0, "magnetic_order": "none"}, "notes_on_the_results": {"notes": ["Every transition is moved up by 1.31 eV, which makes the least direct gap 5.08 eV, as in HSE06. That is also its band gap.", "The transition across r²SCAN's least direct gap, at Γ, is weak: its Kane energy 2|p|²/m is 0.11 eV, as a mean over polarisations. That is summed over the 2 transitions within about 0.03 eV of the lowest. The first transition at that point whose mean Kane energy is 1 eV or more lies 0.37 eV higher.", "Direct absorption that is under 1 per μm, but can still matter in a thick piece, begins at the least direct gap of 5.08 eV.", "Some polarisation reaches 1 per μm at 5.38 eV, and at 5.50 eV all of them do, a spread of 0.12 eV. The first polarisation lies at 25° from c and the last along a, 67° apart.", "Up to 12 eV, the mean ε₂, smoothed, has a peak of 1.5 at 7.8 eV.", "The onsets share the error of HSE06's gap. In our tests on crystals other than halides to which it gave 4 to 6 eV, HSE06 missed 14 measured band gaps by 0.4 eV on average, nearly always too narrow, and 28 edges of absorption by as much, either way."]}, "run_times": {"this_property": ["HSE06 single point with band energies (52 atoms, 8 k-points, bands at 4 k-points): 65 s on 32 vCPUs (AMD EPYC).", "r²SCAN single point with independent-particle optics, 2 runs (52 atoms, 24 k-points): 67 s (1 k-point for the optics, 112 empty bands) and 24 min (182 empty bands) on 16 vCPUs (AMD EPYC).", "Together these used 7.3 vCPU-hours."]}}